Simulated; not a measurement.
{"formula": "CaCuGa6", "space_group": "P4/mmm", "property": "plasma frequency and Fermi velocity", "method": {"name": "r²SCAN", "program": "The DFT code and BoltzTraP2 26.3.1", "known_error": "In our tests on 28 metals, its plasma frequencies missed the measured ones by 13% in the median and were mostly too high, most of all in the magnets Fe and FeSn, at 1.7 and 2.6 times the measured."}, "notes": ["BoltzTraP2 interpolated the bands from 2184 irreducible k-points. The sums over the Fermi surface are at 300 K, without spin–orbit coupling. The plasma frequency is Drude's, unscreened. All electrons are taken to have one mean free path λ, which isn't calculated. Correlations that make electrons heavier are left out."], "values": {"plasma_frequency_eV": 5.4, "rms_fermi_velocity_1e5_m_per_s": 9.26, "resistivity_times_mean_free_path_1e-16_ohm_m2": 16.7, "lowest_plasma_frequency_eV": 4.06, "highest_plasma_frequency_eV": 5.96, "resistivity_times_mean_free_path_along_best_axis_1e-16_ohm_m2": 14.1, "resistivity_times_mean_free_path_along_worst_axis_1e-16_ohm_m2": 26.0}, "structure": {"cell": {"a": 4.323, "c": 7.815}, "sites": [["Ca", "1a", 0, 0, 0], ["Cu", "1b", 0, 0, 0.5], ["Ga", "2h", 0.5, 0.5, 0.1546], ["Ga", "4i", 0, 0.5, 0.3321]], "relaxed_in": "r²SCAN", "starting_structure": "a calculated one from the Alexandria database"}, "ground_state": {"method": "r²SCAN", "program": "dft", "energy_above_hull_meV_per_atom": 0, "magnetic_order": "none"}, "notes_on_the_results": {"notes": ["The plasma frequency is 5.96 eV in the ab plane and 4.06 along c, with a root mean square of 5.40. On their own k-mesh, these sums have 0.24 states per eV and atom at the Fermi level.", "The resistivity times λ is 14.1 × 10⁻¹⁶ Ω m² in the ab plane and 26.0 along c, with a harmonic mean of 16.7."]}, "run_times": {"this_property": ["r²SCAN single point with band energies, 2 runs (8 atoms, 294 k-points): 15 s (bands at 60 k-points) and 24 s (bands at 147 k-points) on 4 vCPUs (AMD EPYC).", "r²SCAN single point with band energies, 7 runs (8 atoms, 294 k-points): from 9 s (bands at 324 k-points) to 30 s (bands at 2,184 k-points) on 16 vCPUs (AMD EPYC), summing to 1.8 min.", "BoltzTraP2, band interpolation and Boltzmann transport, 5 runs (8 atoms, 4 bands): from 6 s (60 irreducible k-points) to 38 s (2,184 irreducible k-points) on 4 vCPUs (AMD EPYC), summing to 81 s.", "Together these used 36 vCPU-minutes."]}}